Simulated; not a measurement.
{"material": "amorphous Zr₀.₈Al₀.₂O₁.₁₆N₀.₅ on GaN", "family": "amorphous insulators on GaN and silicon carbide", "design": {"channel": "GaN", "host": "Zr", "guest": "Al", "share": 0.2, "nitrogen": 0.3}, "what": "one cell of amorphous Zr₀.₈Al₀.₂O₁.₁₆N₀.₅", "formula": "Al8Zr32N20O46", "method": "Quenched from the melt with the learned potential PET-MAD, which also gave the vibrations, and relaxed with its cell in r²SCAN (our DFT code). The gap with vibrations is from one snapshot, so its difference from the gap at rest is noisy. A gap is at Γ. It passes over one filled level for every 20 anions, and up to as many empty ones that are spread over fewer than ten atoms. The optical permittivity is from r²SCAN in VASP.", "check_against_measurements": {"summary": "Barriers for holes were compared with 18 photoemission values from three groups, mostly of simple oxides on GaN. A change of insulator within one group's values was 0.63 eV off, against 1.03 eV for predicting no change, but among the metal oxides alone it was hardly better than predicting no change. Barriers for electrons failed the same check (1.6 eV off, no better than no change), and oxynitrides, the interface's own dipole and the other properties are unchecked.", "properties": {"barrier for holes": {"bar": "missed, with an error in a change of 0.63 eV, where 0.5 was allowed and predicting no change gives 1.03", "least_change_taken_as_resolved": "0.65 eV"}}, "failed": {"barrier for electrons": "an error in a change of 1.63 eV, against a bar of 0.50 and 1.60 for predicting no change"}}, "known_limit": "Against 12 measured cases on GaN and SiC, ten of this method's conduction edges were within about 0.8 eV, as often high as low. MgO's was about 3 eV too low, and that of an oxide of Al and Ti 1.5 eV too high. So a change in the barrier for electrons between insulators was no better than predicting none.", "caveats": ["By our own rule, a cell is partly crystallised if its cations' strongest Bragg peak is over half a perfect crystal's. Glassy ones have 0.15 to 0.4 of it, and some lie between.", "The hybrid's gaps of these glasses can miss those of real films by about 2 eV either way. Silica's is 9.9 eV against a measured 8.9 (Afanas'ev and Stesmans, 2000), and MgO's barriers on GaN are 2.3 eV for holes and 0.1 for electrons, against a measured 1.2 and 2.8 (Supardan and colleagues, 2019)."], "quench_ps": 13.8, "partly_crystallised": false, "density_g_cm3": 4.818, "optical_permittivity_zz": 4.833, "gap_ev": {"r2scan": 3.089, "hse06": 3.926, "dielectric_dependent_pbe0": 4.33, "dielectric_dependent_pbe0_with_vibrations": 4.042}, "cations": {"Al": {"anions_around": 4.25, "median_bond_angstrom": 1.814}, "Zr": {"anions_around": 6.156, "median_bond_angstrom": 2.145}}, "largest_force_left_ev_angstrom": 0.03, "structure_from_learned_potential": {"lattice_angstrom": [[11.277, 0.0, 0.0], [0.0, 11.277, 0.0], [0.0, 0.0, 11.277]], "sites_fractional": [["O", 0.299, 0.7728, 0.8321], ["O", 0.7264, 0.9819, 0.7022], ["O", 0.4047, 0.4275, 0.2404], ["O", 0.1881, 0.2354, 0.8201], ["N", 0.9456, 0.8845, 0.5111], ["N", 0.4938, 0.0701, 0.4465], ["Zr", 0.752, 0.4233, 0.2997], ["Zr", 0.9699, 0.2716, 0.3847], ["Zr", 0.3782, 0.7911, 0.6814], ["O", 0.7902, 0.2679, 0.4072], ["Zr", 0.6063, 0.9316, 0.5477], ["O", 0.9761, 0.3234, 0.7739], ["N", 0.9706, 0.0835, 0.7629], ["Zr", 0.1366, 0.7528, 0.1656], ["Zr", 0.3285, 0.0299, 0.5483], ["O", 0.59, 0.3177, 0.2888], ["Zr", 0.3291, 0.0488, 0.0631], ["Zr", 0.8758, 0.0248, 0.5993], ["N", 0.8984, 0.8086, 0.7789], ["O", 0.0384, 0.8838, 0.2723], ["Al", 0.5651, 0.2962, 0.6777], ["Zr", 0.3624, 0.778, 0.9929], ["Zr", 0.3855, 0.8052, 0.2938], ["O", 0.968, 0.5391, 0.8923], ["N", 0.9208, 0.458, 0.3816], ["N", 0.3374, 0.1721, 0.2103], ["Zr", 0.6122, 0.6824, 0.3902], ["O", 0.1548, 0.3425, 0.3347], ["O", 0.4987, 0.765, 0.142], ["N", 0.746, 0.018, 0.4577], ["Al", 0.2189, 0.3325, 0.4827], ["O", 0.2624, 0.3763, 0.0633], ["O", 0.8781, 0.5387, 0.6271], ["O", 0.5906, 0.1736, 0.7802], ["Zr", 0.4786, 0.2836, 0.1364], ["N", 0.5145, 0.4175, 0.0201], ["Al", 0.992, 0.5087, 0.5225], ["N", 0.4595, 0.9661, 0.6686], ["O", 0.576, 0.8078, 0.7875], ["Al", 0.3965, 0.0638, 0.3141], ["N", 0.0334, 0.3511, 0.0469], ["O", 0.2218, 0.7284, 0.3371], ["O", 0.894, 0.1215, 0.0135], ["Zr", 0.85, 0.4507, 0.7833], ["Zr", 0.1171, 0.8159, 0.468], ["Zr", 0.6191, 0.3157, 0.9098], ["Al", 0.9562, 0.5651, 0.2675], ["N", 0.3202, 0.4543, 0.4679], ["O", 0.4762, 0.6392, 0.6577], ["N", 0.2345, 0.1887, 0.56], ["Zr", 0.8484, 0.8914, 0.3405], ["O", 0.0307, 0.1622, 0.2545], ["Zr", 0.3218, 0.3409, 0.8864], ["Zr", 0.5665, 0.9936, 0.8255], ["O", 0.72, 0.7666, 0.5252], ["O", 0.2274, 0.4904, 0.8664], ["O", 0.4589, 0.3607, 0.7752], ["O", 0.6515, 0.5124, 0.4391], ["N", 0.8485, 0.524, 0.1526], ["O", 0.4066, 0.1971, 0.9779], ["O", 0.9712, 0.1595, 0.5253], ["O", 0.103, 0.5629, 0.2223], ["Zr", 0.2687, 0.5403, 0.3116], ["Al", 0.7684, 0.1431, 0.1253], ["O", 0.4527, 0.9639, 0.2089], ["O", 0.4889, 0.6429, 0.9512], ["O", 0.7019, 0.9806, 0.96], ["O", 0.9616, 0.8946, 0.0037], ["Zr", 0.1276, 0.5133, 0.0042], ["O", 0.8193, 0.2868, 0.1814], ["Al", 0.8764, 0.3891, 0.0717], ["Zr", 0.083, 0.2151, 0.665], ["N", 0.1479, 0.1184, 0.0421], ["Zr", 0.0207, 0.011, 0.1327], ["O", 0.8861, 0.7081, 0.2838], ["O", 0.7911, 0.3663, 0.9426], ["O", 0.6448, 0.5849, 0.2248], ["O", 0.0546, 0.6841, 0.0256], ["Zr", 0.8683, 0.9731, 0.8712], ["O", 0.5001, 0.823, 0.4432], ["N", 0.4425, 0.6269, 0.3347], ["Zr", 0.8945, 0.7048, 0.9292], ["N", 0.2413, 0.868, 0.5877], ["Zr", 0.58, 0.6374, 0.8013], ["O", 0.682, 0.3863, 0.738], ["O", 0.7564, 0.7547, 0.0441], ["O", 0.691, 0.8131, 0.2698], ["O", 0.6394, 0.208, 0.0468], ["O", 0.8493, 0.0121, 0.2063], ["Zr", 0.0292, 0.2127, 0.9244], ["Zr", 0.608, 0.9126, 0.1096], ["Zr", 0.4887, 0.4271, 0.4166], ["Zr", 0.4757, 0.5713, 0.1278], ["O", 0.6449, 0.0801, 0.2189], ["Al", 0.7689, 0.6711, 0.1732], ["N", 0.0441, 0.6628, 0.5238], ["O", 0.291, 0.9634, 0.3748], ["O", 0.5526, 0.294, 0.5255], ["N", 0.4652, 0.943, 0.976], ["O", 0.7556, 0.6088, 0.8302], ["Zr", 0.6438, 0.1572, 0.3856], ["Zr", 0.1699, 0.2609, 0.1688], ["O", 0.0732, 0.3722, 0.5492], ["Zr", 0.8851, 0.7292, 0.6134], ["N", 0.2963, 0.6378, 0.1173], ["N", 0.2404, 0.8833, 0.1014]]}, "structure_after_r2scan": {"lattice_angstrom": [[11.145, 0.271, -0.206], [0.271, 11.454, -0.027], [-0.206, -0.027, 11.217]], "sites_fractional": [["O", 0.2938, 0.774, 0.8129], ["O", 0.7245, 0.9758, 0.6954], ["O", 0.4012, 0.4328, 0.2454], ["O", 0.19, 0.2191, 0.8299], ["N", 0.9438, 0.8842, 0.5194], ["N", 0.5014, 0.079, 0.4614], ["Zr", 0.755, 0.4353, 0.3021], ["Zr", 0.977, 0.2753, 0.3953], ["Zr", 0.3797, 0.794, 0.6668], ["O", 0.7981, 0.2828, 0.4178], ["Zr", 0.6081, 0.9407, 0.5387], ["O", 0.9737, 0.3137, 0.769], ["N", 0.9702, 0.0723, 0.7753], ["Zr", 0.1225, 0.7594, 0.1473], ["Zr", 0.3315, 0.0351, 0.5309], ["O", 0.5954, 0.3473, 0.3052], ["Zr", 0.333, 0.0465, 0.0637], ["Zr", 0.8771, 0.028, 0.6051], ["N", 0.9009, 0.7964, 0.7896], ["O", 0.03, 0.8946, 0.2842], ["Al", 0.5546, 0.2948, 0.6852], ["Zr", 0.3541, 0.7698, 0.9786], ["Zr", 0.3756, 0.8181, 0.2764], ["O", 0.9539, 0.5181, 0.9035], ["N", 0.9271, 0.4647, 0.3843], ["N", 0.3433, 0.1687, 0.2085], ["Zr", 0.6122, 0.6917, 0.3845], ["O", 0.1543, 0.3388, 0.3394], ["O", 0.4909, 0.7535, 0.1297], ["N", 0.749, 0.0294, 0.4556], ["Al", 0.2254, 0.3396, 0.487], ["O", 0.2663, 0.3674, 0.0683], ["O", 0.885, 0.5419, 0.6351], ["O", 0.5857, 0.1684, 0.7784], ["Zr", 0.4822, 0.2777, 0.1541], ["N", 0.5183, 0.4065, 0.0289], ["Al", 0.9964, 0.511, 0.5291], ["N", 0.4577, 0.9612, 0.6604], ["O", 0.5672, 0.7936, 0.7822], ["Al", 0.4426, 0.0679, 0.3039], ["N", 0.0366, 0.3432, 0.0503], ["O", 0.2145, 0.7389, 0.3214], ["O", 0.899, 0.1173, 0.0213], ["Zr", 0.8429, 0.4405, 0.7789], ["Zr", 0.11, 0.8119, 0.462], ["Zr", 0.6189, 0.3047, 0.9187], ["Al", 0.9607, 0.5673, 0.2686], ["N", 0.3146, 0.4652, 0.4685], ["O", 0.4714, 0.6342, 0.6392], ["N", 0.2431, 0.1964, 0.563], ["Zr", 0.8404, 0.8975, 0.3434], ["O", 0.0324, 0.1642, 0.2644], ["Zr", 0.3201, 0.3293, 0.8933], ["Zr", 0.5654, 0.9895, 0.8153], ["O", 0.731, 0.7762, 0.5082], ["O", 0.2143, 0.4728, 0.8635], ["O", 0.4516, 0.3585, 0.7831], ["O", 0.6564, 0.5294, 0.4473], ["N", 0.8504, 0.5282, 0.1506], ["O", 0.4129, 0.1874, 0.9828], ["O", 0.9763, 0.1563, 0.5332], ["O", 0.1034, 0.567, 0.2151], ["Zr", 0.2671, 0.5525, 0.3122], ["Al", 0.7828, 0.1558, 0.1271], ["O", 0.4741, 0.959, 0.1951], ["O", 0.4786, 0.6293, 0.9426], ["O", 0.7058, 0.9632, 0.9472], ["O", 0.9774, 0.8894, 0.0304], ["Zr", 0.1294, 0.5046, 0.0072], ["O", 0.8219, 0.2964, 0.185], ["Al", 0.8793, 0.393, 0.0715], ["Zr", 0.0928, 0.2126, 0.6678], ["N", 0.1481, 0.1116, 0.0522], ["Zr", 0.0207, 0.0209, 0.1489], ["O", 0.8954, 0.7131, 0.2776], ["O", 0.7931, 0.3535, 0.9433], ["O", 0.6477, 0.5901, 0.2267], ["O", 0.0536, 0.676, 0.0066], ["Zr", 0.8819, 0.9579, 0.8818], ["O", 0.5027, 0.8323, 0.4326], ["N", 0.4378, 0.634, 0.3326], ["Zr", 0.8811, 0.6838, 0.9275], ["N", 0.2441, 0.8762, 0.5633], ["Zr", 0.5687, 0.6252, 0.7923], ["O", 0.6736, 0.3808, 0.7425], ["O", 0.7449, 0.7473, 0.0393], ["O", 0.6921, 0.8131, 0.2592], ["O", 0.6466, 0.19, 0.051], ["O", 0.8279, 0.0265, 0.2114], ["Zr", 0.0273, 0.2058, 0.9271], ["Zr", 0.6053, 0.8845, 0.0811], ["Zr", 0.4906, 0.4524, 0.4245], ["Zr", 0.4675, 0.5649, 0.1235], ["O", 0.5806, 0.1405, 0.2534], ["Al", 0.7686, 0.6746, 0.1758], ["N", 0.0464, 0.6616, 0.5259], ["O", 0.3178, 0.9775, 0.353], ["O", 0.5501, 0.3074, 0.5321], ["N", 0.4611, 0.9308, 0.9613], ["O", 0.7466, 0.5984, 0.8267], ["Zr", 0.6426, 0.1876, 0.413], ["Zr", 0.1732, 0.2586, 0.1758], ["O", 0.0777, 0.3715, 0.5559], ["Zr", 0.889, 0.7311, 0.6148], ["N", 0.2858, 0.6308, 0.0992], ["N", 0.2491, 0.8751, 0.1088]]}, "run_times": ["r²SCAN and HSE06 on the channel's crystal in our DFT code (4 atoms): 11 s on 16 vCPUs (Intel Xeon).", "melt, quench and vibrations of the glass with PET-MAD, 6 runs (106 atoms): 1,608 to 2,401 s each on 4 vCPUs (AMD EPYC).", "r²SCAN relaxation of the glass in our DFT code, 6 runs (106 atoms): 167 to 1,464 s each on 16 vCPUs (Intel Xeon).", "levels of the glass in our DFT code, once with HSE06 and twice with dielectric-dependent PBE0, 6 runs (106 atoms): 333 to 1,215 s each on 16 vCPUs (Intel Xeon).", "melt and quench of the insulator on the channel with PET-MAD, 10 runs (282 atoms): 1,155 to 1,513 s each on 16 vCPUs (AMD EPYC).", "r²SCAN relaxation of the stack in our DFT code, 10 runs (372 atoms): 300 to 682 s each on 16 vCPUs (Intel Xeon)."]}